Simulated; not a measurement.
{"formula": "Zr4InC2Se", "space_group": "P-6m2", "property": "orbital make-up of the electronic states", "method": {"name": "r²SCAN, with Löwdin's projections of the states", "program": "our DFT code", "known_error": "In our tests on 61 crystals, our DFT code and VASP agreed within 0.05 eV on a centre and 1 point on a share nine times in ten, but another choice of orbitals often changes a share by 10 to 60% of itself, and typically moves a centre by 0.1 eV, or by 0.3 for an early metal's d and 0.7 for a metal's p."}, "notes": ["Our DFT code projects the states on free atoms' orbitals, made orthogonal by Löwdin's method, and our own script averages over energy, so counts and shares are approximate.", "A shell's centre is the mean energy of the middle 80% of its filled states, over all its element's atoms, and its marks are the means around their 10% and 90% points. Its count includes its share of the bonds, so a formally empty shell has one too.", "Energies are from the Fermi level, and states are counted down to −17 eV. A shell may have gaps between its marks, so its centre is a mean and needn't be a level. Weight in a distant band can pull a mark far out, and the centre too.", "Densities of states are of both spins, and are converged to about 5%, except beside narrow peaks and in dips. Those at the Fermi level are averaged over about 0.1 eV, so beside a steep edge they take in its tail.", "The rest of the states lies in shells that aren't named, such as most elements' outer s, or in no orbital, as between the atoms. Most metals' empty p shells aren't projected on, so their neighbours' counts and shares take in part of that weight.", "These states are calculated without spin–orbit coupling, which would split In 5p and Se 4p."], "values": {"filled_shells": {"Zr 4d": {"electrons_per_atom": 2.9, "centre_eV": -2.85, "lower_mark_eV": null, "upper_mark_eV": -0.6}, "In 5s": {"electrons_per_atom": 1.2, "centre_eV": -5.18, "lower_mark_eV": -7.5, "upper_mark_eV": -2.4}, "In 5p": {"electrons_per_atom": 2.2, "centre_eV": -2.11, "lower_mark_eV": -6.0, "upper_mark_eV": -0.7}, "C 2p": {"electrons_per_atom": 3.3, "centre_eV": -3.33, "lower_mark_eV": -4.5, "upper_mark_eV": -2.5}, "Se 4p": {"electrons_per_atom": 4.6, "centre_eV": -4.62, "lower_mark_eV": -6.3, "upper_mark_eV": -2.3}}, "states_at_the_fermi_level_per_eV_per_atom": 0.18, "mean_states_per_eV_per_atom_in_ranges_from_the_fermi_level": {"−1.5 to 0 eV": 0.47, "−0.3 to 0 eV": 0.24, "0 to 0.3 eV": 0.18, "0 to 1.5 eV": 0.36}, "shares_at_the_fermi_level_percent": {"Zr 4d": 82, "In 5p": 8, "C 2p": 3, "In 5s": 2, "Se 4p": 2, "the rest": 4}, "states_at_the_fermi_level_per_eV_per_atom_of_its_element": {"Zr 4d": 0.3, "In 5s": 0.025, "In 5p": 0.11, "C 2p": 0.022, "Se 4p": 0.022}}, "structure": {"cell": {"a": 3.421, "c": 13.788}, "sites": [["Zr", "2g", 0, 0, 0.358], ["Zr", "2h", "1/3", "2/3", 0.1807], ["In", "1a", 0, 0, 0], ["C", "2i", "2/3", "1/3", 0.2688], ["Se", "1d", "1/3", "2/3", 0.5]], "relaxed_in": "r²SCAN", "starting_structure": "a calculated one from the Open Quantum Materials Database"}, "ground_state": {"method": "r²SCAN", "program": "our DFT code", "energy_above_hull_meV_per_atom": 3, "magnetic_order": "none"}, "notes_on_the_results": {"notes": ["Part of Zr 4d lies far down, among the s bands, which pull its lower mark down to −8.0 eV, so that isn't given as a value.", "Within 1.5 eV of the Fermi level the density of states, per eV and atom and averaged over about 0.1 eV, is highest (0.79) at −1.35 eV. It stays above half of that from −1.68 to −0.53 eV, which reaches beyond those 1.5 eV. Within 1.5 eV of the Fermi level it is lowest (0.17) at +0.15 eV."]}, "run_times": {"this_property": ["Our DFT code, r²SCAN single point with density of states (8 atoms, 432 k-points, 2,420-point k-mesh for the density of states): 46 s on 4 vCPUs (AMD EPYC)."]}}